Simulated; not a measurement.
{"formula": "GaAl3Sb4", "space_group": "P-43m", "property": "core-level binding energy in X-ray photoemission", "of": {"line": "Ga 2p3/2"}, "method": {"name": "HSE06 without the valence electrons' spin–orbit coupling, with a core electron taken out of one atom in a supercell of 32 atoms, and the valence electrons relaxed (ΔSCF)", "program": "dft", "known_error": "In our tests without moments, this calculation in HSE06 put 15 measured lines of elements past Ti too low by 0.4 to 2.8 eV, so only differences between one element's crystals should be set against measurements."}, "notes": ["The hole leaves the supercell charged. The DFT code adds 0.19 eV for its periodic images, with the electrons' permittivity of 11.2 that it gives in r²SCAN.", "Counted from the valence band's top, an energy tells as much of that top as of the atom's charge, and a spectrum that is counted from the Fermi level would lie higher.", "If the valence band's top is mainly of the p states of Sb, spin–orbit coupling would raise it, and the energy with it, by tenths of an eV.", "The energies are the calculation's own, with no measured line to set their scale. In the supercell, the DFT code's search for a lower state of the electrons was off. Satellites, vibrations and surfaces are left out.", "The remaining notes are on the crystal's structure and ground state.", "Without spin–orbit coupling, a narrow gap in r²SCAN+rVV10 of a compound of Sb, Te, Hg or Tl can be too wide as well as too narrow.", "With spin–orbit coupling a gap in r²SCAN+rVV10 is usually too narrow, so it needn't be nearer the real one than the gap without."], "structure": {"cell": {"a": 6.146}, "sites": [["Ga", "1a", 0, 0, 0], ["Al", "3c", 0, 0.5, 0.5], ["Sb", "4e", 0.2494, 0.2494, 0.2494]], "relaxed_in": "r²SCAN+rVV10", "starting_structure": "an ordered model of a disordered alloy, made by putting other elements into a structure from the Materials Project or the Crystallography Open Database and relaxing it with the learned potential PET-OMat"}, "values": {"binding_energy_from_the_valence_band_top_eV": 1113.74, "counted_from": "the valence band's top"}, "ground_state": {"method": "r²SCAN+rVV10", "program": "dft", "energy_above_hull_meV_per_atom": 2, "magnetic_order": "none"}, "notes_on_the_results": {"notes": ["The same calculation in plain r²SCAN gives 1119.31 eV. Part of that difference is the core's own, and alike in all of the element's crystals."]}, "run_times": {"this_property": ["HSE06 single point (8 atoms, 32 k-points): 8 s on 16 vCPUs (AMD EPYC).", "r²SCAN DFPT permittivity and Born charges with their ground state (8 atoms, 128 k-points, 250-point k-mesh for the density and further k-points of its own for the field's response): 47 s on 16 vCPUs (AMD EPYC).", "pydefect, image-charge correction: 1 s on 4 vCPUs (AMD EPYC).", "HSE06 ΔSCF core-level binding energy from a ground state and a spin-polarised core-hole run (32 atoms, 2×2×2 k-mesh): 7.5 min on 16 vCPUs (AMD EPYC).", "r²SCAN+rVV10 single point (8 atoms, 32 k-points): 6 s on 4 vCPUs (AMD EPYC).", "r²SCAN single point (8 atoms, 32 k-points): 7 s on 4 vCPUs (AMD EPYC).", "r²SCAN ΔSCF core-level binding energy from a ground state and a spin-polarised core-hole run (32 atoms, 2×2×2 k-mesh): 18 s on 16 vCPUs (AMD EPYC).", "Together these used 2.3 vCPU-hours."]}}